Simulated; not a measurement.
{"formula": "K2CuIn3Se6", "space_group": "C2/c", "property": "relaxed structure and ground state", "method": {"name": "optB88-vdW", "program": "VASP 6.6.1", "in_general": "The crystal is relaxed with density functional theory in VASP, a plane-wave PAW code, using optB88-vdW, a nonlocal van der Waals functional, with spin. DFT starts from a learned potential's guess (PET-MAD or PET-OMat) where that lies near the starting structure, and from the starting structure too where the guess goes far. A few collinear magnetic orders are tried wherever a moment survives, and the relaxation keeps the starting symmetry unless such an order lowers it. All this is at 0 K, for perfectly ordered crystals, without zero-point energy, spin–orbit coupling or a Hubbard U. VASP gives the energies, forces and stresses, and our own optimiser moves the atoms and the cell, with the stress corrected for the finite cutoff."}, "structure": {"cell": {"a": 11.585, "b": 11.59, "c": 21.454, "beta": 97.99}, "sites": [["K", "8f", 0.0631, 0.17, 0.0827], ["K", "8f", 0.1488, 0.4573, 0.4173], ["Cu", "8f", 0.2492, 0.1857, 0.75], ["In", "4e", 0, 0.0626, 0.25], ["In", "4e", 0, 0.5654, 0.25], ["In", "8f", 0.0353, 0.186, 0.8863], ["In", "8f", 0.2148, 0.4359, 0.6134], ["Se", "8f", 0.0539, 0.3267, 0.5374], ["Se", "8f", 0.1031, 0.4211, 0.1787], ["Se", "8f", 0.1257, 0.0579, 0.6793], ["Se", "8f", 0.1398, 0.2071, 0.3213], ["Se", "8f", 0.1624, 0.3141, 0.8207], ["Se", "8f", 0.1638, 0.0453, 0.9627]], "relaxed_in": "optB88-vdW", "starting_structure": "a measured one from the Crystallography Open Database", "before_relaxation": {"space_group": "C2/c", "cell": {"a": 11.445, "b": 11.495, "c": 21.263, "beta": 97.68}, "sites": [["K", "8f", 0.0791, 0.1844, 0.0826], ["K", "8f", 0.1632, 0.4406, 0.4174], ["Cu", "8f", 0.2488, 0.1874, 0.75], ["In", "4e", 0, 0.061, 0.25], ["In", "4e", 0, 0.5635, 0.25], ["In", "8f", 0.0342, 0.1876, 0.8851], ["In", "8f", 0.2164, 0.4371, 0.6147], ["Se", "8f", 0.0756, 0.309, 0.5404], ["Se", "8f", 0.1019, 0.4243, 0.1793], ["Se", "8f", 0.1211, 0.058, 0.6795], ["Se", "8f", 0.137, 0.2011, 0.3208], ["Se", "8f", 0.1568, 0.3178, 0.8204], ["Se", "8f", 0.1812, 0.0665, 0.9599]]}}, "values": {"volume_Å3_per_atom": 29.72, "density_g_per_cm3": 4.47, "formation_energy_eV_per_atom": -0.774, "band_gap_eV": 0.61, "least_direct_gap_eV": 0.61, "magnetic_order": "none"}, "measured": ["Measured at an unlisted temperature: a = 11.445 Å, b = 11.495 Å, c = 21.263 Å and β = 97.68° (Ma et al., Inorganic Chemistry, 2003; COD 4313155). The relaxed volume is 2.9% larger. In the measured cell, the relaxed fractional coordinates put the farthest atom 0.33 Å from its measured place. One K atom's nearest Cu in the measured crystal lies at 4.10 Å, and in the relaxed one those two lie 4.27 Å apart. One K atom's nearest In in the measured crystal lies at 4.05 Å, and in the relaxed one those two lie 3.96 Å apart. Either the calculation or the measurement may be at fault, since published coordinates are often much less sure than the cell."], "notes_on_the_results": {"notes": ["Relaxed K₂CuIn₃Se₆: space group C2/c, 48 atoms in the primitive cell, 29.72 Å³ per atom, 4.47 g/cm³", "Neighbours: K1 and K2 have 7 Se at 3.29 to 3.66 Å. Cu has 4 Se (2 at 2.44, 1 at 2.46 and 1 at 2.47 Å) [CuSe₄ tetrahedron, angles 103 to 120°]. In1, In2 and In3 have 4 Se at 2.62 to 2.66 Å [InSe₄ tetrahedron, angles 102 to 116°]. In4 has 4 Se (2 at 2.62 and 2 at 2.63 Å) [InSe₄ tetrahedron, angles 104 to 116°]. Se1 and Se6 have 2 In at 2.62 to 2.63 Å (103° apart) and 3 K at 3.29 to 3.66 Å. Se2, Se3, Se4 and Se5 have 1 Cu at 2.44 to 2.47 Å, 2 In at 2.62 to 2.66 Å and 2 K at 3.36 to 3.56 Å. The shortest K–In distance is 3.96 Å.", "Formation energy: −0.774 eV per atom, from bcc K (space group Im-3m), fcc Cu (space group Fm-3m), tetragonal In (space group I4/mmm) and trigonal Se (space group P3_121).", "Magnetism: no moments survive from a start with parallel spins.", "Band gap (optB88-vdW): 0.61 eV, direct, at Γ."]}, "run_times": {"this_calculation": ["The learned potential PET-MAD, first guess at the structure, which DFT may not use (48 atoms): 8 s on 4 vCPUs (AMD EPYC).", "VASP, optB88-vdW single point, 3 runs (48 atoms): from 11 min (9 k-points, spin-polarised, light settings) to 58 min (32 k-points) on 32 vCPUs, summing to 84 min.", "The learned potential PET-OMat, finite-difference Hessian to precondition DFT's relaxation (48 atoms): 18 s on 4 vCPUs (AMD EPYC).", "VASP, optB88-vdW relaxation (48 atoms, 9 k-points, 7 steps): 60 min on 32 vCPUs (AMD EPYC).", "VASP, optB88-vdW single point with band energies (48 atoms, 16 k-points, bands at 56 k-points): 57 min on 32 vCPUs (AMD EPYC).", "Together these used 107 vCPU-hours."]}}